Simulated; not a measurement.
{"formula": "Mg10FeO11", "space_group": "P-1", "property": "electronic permittivity and Born charges", "method": {"name": "HSE06 perturbation theory, with the ions held, on the structure from r²SCAN+U (U = 2.5 eV on Fe), in its magnetic order", "program": "dft", "known_error": "In our tests of HSE06 on 15 magnetic insulators, beside four in which it gave no value or didn't finish, the electronic permittivity was typically 6% from the measured one, and no crystal's mean error was much over 10%, except in two compounds of Eu, whose values were 20 and 51% too high."}, "notes": ["The indices and the reflectance, at normal incidence, hold well below the gap and above the vibrations, and the polarisability is by Clausius and Mossotti's relation. A single permittivity is a mean over directions, and the single index and the reflectance follow from the mean electronic permittivity. The principal indices are listed lowest first, and the birefringence is their spread.", "Tensors have x along a and y in the plane of a and b, and a Born tensor is that of the atom at its site's listed position, with a row for each direction of the field. An element's sites are numbered in the structure's order.", "The structure's stability wasn't tested in HSE06.", "The remaining notes are on the crystal's structure and ground state.", "In our tests on oxides, the gap in r²SCAN with a U missed measured ones by 0.5 eV on average, and was about as often too wide as too narrow.", "r²SCAN+U can choose the wrong magnetic order, or give one to a crystal that really has none."], "caution": "Some of these results are doubtful; see the notes after them.", "structure": {"cell": {"a": 5.175, "b": 6.688, "c": 6.64, "alpha": 107.59, "beta": 104.72, "gamma": 97.42}, "sites": [["Mg", "2i", 0.0914, 0.8166, 0.3627], ["Mg", "2i", 0.1795, 0.6337, 0.7274], ["Mg", "2i", 0.2732, 0.4517, 0.0903], ["Mg", "2i", 0.3663, 0.2734, 0.4557], ["Mg", "2i", 0.4576, 0.0916, 0.8194], ["Fe", "1a", 0, 0, 0], ["O", "1f", 0.5, 0, 0.5], ["O", "2i", 0.0439, 0.9091, 0.6811], ["O", "2i", 0.1398, 0.7204, 0.0474], ["O", "2i", 0.2268, 0.544, 0.4089], ["O", "2i", 0.3167, 0.3613, 0.7717], ["O", "2i", 0.4219, 0.1867, 0.1406]], "relaxed_in": "r²SCAN+U (U = 2.5 eV on Fe)", "starting_structure": "a calculated one from the Alexandria database"}, "values": {"electronic_permittivity": 3.12, "refractive_index": 1.77, "principal_refractive_indices": [1.765, 1.765, 1.767], "birefringence": 0.003, "reflectance_below_the_gap": 0.077, "electronic_polarisability_Å3_per_formula_unit": 20.4, "electronic_permittivity_tensor": [[3.12, 0, 0], [0, 3.12, 0], [0, 0, 3.12]], "born_charges_e": [{"site": "Mg1", "mean": 2.03, "tensor": [[1.99, 0.02, -0.01], [0.02, 2.01, -0.06], [-0.01, -0.07, 2.09]]}, {"site": "Mg2", "mean": 2.02, "tensor": [[2.05, -0.01, -0.01], [-0.01, 2.02, 0.07], [-0.01, 0.08, 1.99]]}, {"site": "Mg3", "mean": 2.03, "tensor": [[1.98, 0.02, -0.01], [0.01, 2.14, 0.02], [0, 0.02, 1.98]]}, {"site": "Mg4", "mean": 2.0, "tensor": [[1.96, -0.01, 0.05], [-0.01, 1.99, 0.03], [0.04, 0.03, 2.06]]}, {"site": "Mg5", "mean": 2.0, "tensor": [[2.11, -0.02, -0.01], [-0.02, 1.95, -0.05], [-0.01, -0.05, 1.95]]}, {"site": "Fe", "mean": 2.06, "tensor": [[2.0, 0, -0.18], [0, 1.9, -0.04], [-0.17, -0.04, 2.29]]}, {"site": "O1", "mean": -2.01, "tensor": [[-2.0, 0, -0.03], [0.01, -1.97, 0.02], [0.01, 0.05, -2.05]]}, {"site": "O2", "mean": -2.06, "tensor": [[-2.0, -0.01, 0.16], [-0.02, -1.9, 0.02], [0.15, 0.05, -2.29]]}, {"site": "O3", "mean": -2.02, "tensor": [[-1.94, 0.15, 0.02], [0.12, -2.2, 0.05], [0, 0.05, -1.91]]}, {"site": "O4", "mean": -2.02, "tensor": [[-1.99, 0.01, -0.03], [0, -2.03, -0.01], [0.01, -0.04, -2.03]]}, {"site": "O5", "mean": -2.02, "tensor": [[-2.01, -0.02, 0.02], [0.02, -2.04, 0.01], [-0.01, 0, -2.01]]}, {"site": "O6", "mean": -2.0, "tensor": [[-2.15, -0.13, -0.08], [-0.13, -1.91, -0.06], [-0.08, -0.06, -1.96]]}]}, "ground_state": {"method": "r²SCAN+U", "program": "dft", "energy_above_hull_meV_per_atom": 6, "magnetic_order": "ferromagnetic", "kind_of_order_is_decided_in_this_method": false}, "notes_on_the_results": {"notes": ["Those differ slightly, which adds to the error of any difference between the runs, and can by itself fail a check.", "The field's k-mesh was a little too coarse. So HSE06's response is corrected by half of the change that PBEsol+U shows from that mesh to a converged one, since HSE06's electronic permittivity changed by about that share in our tests. Uncorrected, the mean electronic permittivity is 3.10.", "The remaining notes are on the crystal's structure and ground state.", "The lowest calculated mixture of competing phases rests on the fitted energy of Fe, with which that metal's compounds are usually off by 0.1 eV for each of its atoms, and seldom by over 0.3. Alloys and other metal-rich compounds of Fe are left out in r²SCAN+U, and one of them might lower the mixture.", "The magnetic order is undecided, since the lowest states are too close to rank with confidence."]}, "run_times": {"this_property": ["HSE06 single point (22 atoms, 12 k-points, spin-polarised): 3.1 min on 16 vCPUs (Intel Xeon).", "HSE06 DFPT permittivity and Born charges with their ground state (22 atoms, 12 k-points, spin-polarised): 12 min on 16 vCPUs (Intel Xeon).", "PBEsol+U single point, 4 runs (22 atoms, spin-polarised): from 21 s (48 k-points) to 24 s (36 k-points, light settings) on 4 vCPUs, summing to 89 s.", "PBEsol+U single point (22 atoms, 200 k-points, spin-polarised): 27 s on 16 vCPUs (Intel Xeon).", "PBEsol+U search for the lowest filling of the orbitals, 2 runs (22 atoms, 12 k-points, spin-polarised, light settings): 12 to 31 s each on 4 vCPUs.", "PBEsol+U single point with band energies, 2 runs (22 atoms, 200 k-points, spin-polarised): 35 s (bands at 21 k-points) and 45 s (bands at 150 k-points) on 16 vCPUs (Intel Xeon).", "PBEsol+U DFPT permittivity and Born charges with their ground state (22 atoms, 12 k-points, spin-polarised): 72 s on 16 vCPUs (Intel Xeon).", "PBEsol+U DFPT permittivity and Born charges with their ground state (22 atoms, 48 k-points, further k-points of its own for the field's response, spin-polarised): 3.6 min on 16 vCPUs (Intel Xeon).", "Together these used 5.9 vCPU-hours."]}}